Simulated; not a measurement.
{"formula": "Zn2AsBr", "space_group": "I-42d", "property": "refractive index and optical absorption", "method": {"name": "r²SCAN+rVV10 by independent particles, moved to HSE06's gap, without excitons, local fields, phonons or spin–orbit coupling", "program": "dft", "known_error": "In our tests on 54 crystals with direct gaps over 1.2 eV, it missed the refractive index measured below the gap by 3% on average, while Abbe numbers were about a quarter too high, and absorption near the edge was often only half the measured."}, "notes": ["The onsets share the error of HSE06's gap. In our tests on 150 semiconductors to which it gave 1 to 4 eV, HSE06 missed the measured gap by 0.3 eV on average, and was up to about 1 eV too narrow in ionic ones.", "The remaining notes are on the crystal's structure and ground state.", "The gap in r²SCAN+rVV10 is typically 20 to 30% too narrow, by our tests."], "values": {"refractive_index_at_long_wavelengths": 2.49, "electronic_permittivity": 6.2, "refractive_index_at_589_nm": 2.72, "refractive_index_at_589_nm_by_polarisation": {"across c": 2.69, "along c": 2.77}, "birefringence_at_long_wavelengths": 0.069, "birefringence_at_589_nm": 0.08, "abbe_number": null, "onset_of_direct_absorption_at_1_per_μm_eV": 2.34, "onset_above_band_gap_eV": 0.14, "onset_of_direct_absorption_at_10_per_μm_eV": 3.35, "direct_absorption_at_589_nm_per_μm": 0, "efficiency_of_an_ideal_solar_cell_0.5_μm_thick_by_direct_absorption_percent": 14.4}, "structure": {"cell": {"a": 5.756, "c": 11.805}, "sites": [["Zn", "8d", 0.1973, 0.25, 0.125], ["As", "4a", 0, 0, 0], ["Br", "4b", 0, 0, 0.5]], "relaxed_in": "r²SCAN+rVV10", "starting_structure": "a calculated one from the Alexandria database"}, "ground_state": {"method": "r²SCAN+rVV10", "program": "dft", "energy_above_hull_meV_per_atom": 17, "magnetic_order": "none"}, "notes_on_the_results": {"notes": ["Every transition is moved up by 0.52 eV, which makes the least direct gap 2.30 eV, as in HSE06. The band gap in HSE06 is 2.20 eV, and without phonons nothing is absorbed between the two.", "The transition across r²SCAN+rVV10's least direct gap, at Γ, is allowed: its Kane energy 2|p|²/m is 7.59 eV, as a mean over polarisations (11 across c and 0.00 along c). That is summed over the 2 transitions within about 0.03 eV of the lowest. Another strong transition lies only 0.11 eV higher, and isn't counted.", "Some polarisation reaches 1 per μm at 2.32 eV, and at 2.43 eV all of them do, a spread of 0.11 eV. By axis, it is first reached at 2.32 eV across c and 2.43 eV along c.", "Up to 9 eV, the mean ε₂, smoothed by 0.1 eV, has peaks of 9.5 at 4.9 eV and 7.3 at 7.7 eV.", "The mean index rises by 0.2255 from 656 to 486 nm, for an Abbe number of 7.6, which doesn't count, since the crystal absorbs at or near those wavelengths.", "Sunlight (AM1.5G) offers 10.6 mA/cm² above the band gap of 2.20 eV, of which a film 500 nm thick on a mirror, with no reflection at its front, absorbs 8.2 by direct transitions. With only the radiative loss of a perfect absorber with that gap, a film's efficiency would be 14.4%."]}, "run_times": {"this_property": ["HSE06 single point with band energies (8 atoms, 75 k-points, bands at 5 k-points): 27 s on 16 vCPUs (Intel Xeon).", "r²SCAN+rVV10 single point with independent-particle optics (8 atoms, 5×5×5 k-mesh, 83 bands, k·p interpolation between the k-points): 38 s on 4 vCPUs (Intel Xeon).", "r²SCAN+rVV10 single point with independent-particle optics (8 atoms, 5×5×5 k-mesh, 1 k-point for the optics, 15 empty bands): 28 s on 4 vCPUs (Intel Xeon).", "Together these used 12 vCPU-minutes."]}}